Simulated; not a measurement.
{"formula": "SrCaO2", "space_group": "I4_1/amd", "property": "Seebeck coefficient against doping and temperature", "of": {"carriers": "holes"}, "method": {"name": "Boltzmann equation at a constant relaxation time, on HSE06's bands with spin–orbit coupling, as our own script fitted them to its levels and r²SCAN's", "program": "The DFT code and BoltzTraP2 26.3.1", "known_error": "In our only tests with gaps over 1 eV in r²SCAN, on three oxides and TiCoSb, whose gaps reach 2.2 eV, it fell short of all 14 measured coefficients, typically by a third."}, "notes": ["BoltzTraP2 interpolated the bands from 181 k-points that symmetry leaves distinct, and misses further points near the edges by about 1 meV.", "Each mass is that of one parabolic band with as many holes and the same conductivity or Seebeck coefficient.", "The values without an axis are for grains of all orientations side by side.", "While one sign of carrier conducts, the coefficient depends on how the relaxation time changes with energy, and not on its length. The second set of values has scattering in proportion to the density of states, which in doped crystals missed measurements by more, nearly always falling short, and sometimes had the wrong sign.", "Doping only moves the Fermi level in the static crystal's bands, which is crude at 10²¹ per cm³. Phonon drag and polarons are left out, and whether the crystal can be so doped or so heated isn't calculated.", "The remaining notes are on the crystal's structure and ground state.", "The gap in r²SCAN is typically 20 to 30% too narrow, by our tests."], "caution": "Some of these results are doubtful; see the notes after them.", "values": {"net_doping_per_cm3": [1e+18, 1e+19, 1e+20, 1e+21], "seebeck_coefficient_microvolt_per_K": {"300 K": [702, 504, 312, 155], "600 K": [829, 631, 434, 247], "900 K": [885, 687, 489, 294]}, "seebeck_coefficient_with_scattering_by_density_of_states_microvolt_per_K": {"300 K": [593, 396, 212, 78], "600 K": [730, 532, 337, 164], "900 K": [808, 610, 413, 227]}, "seebeck_coefficient_by_axis_microvolt_per_K": {"a": {"300 K": [699, 502, 311, 156], "600 K": [828, 630, 433, 246], "900 K": [882, 684, 486, 291]}, "c": {"300 K": [716, 518, 323, 153], "600 K": [834, 636, 438, 251], "900 K": [902, 704, 506, 313]}}, "conductivity_over_relaxation_time_1e18_per_ohm_m_s": {"300 K": [0.018, 0.18, 1.8, 17], "600 K": [0.017, 0.17, 1.7, 16], "900 K": [0.015, 0.15, 1.5, 15]}, "conductivity_over_relaxation_time_by_axis_1e18_per_ohm_m_s": {"a": {"300 K": [0.024, 0.24, 2.3, 22], "600 K": [0.021, 0.21, 2.1, 21], "900 K": [0.02, 0.2, 2.0, 19]}, "c": {"300 K": [0.0072, 0.072, 0.72, 7.2], "600 K": [0.0068, 0.068, 0.68, 6.7], "900 K": [0.0067, 0.067, 0.67, 6.6]}}, "fermi_level_below_the_valence_band_top_eV": {"300 K": [-0.13, -0.07, -0.01, 0.07], "600 K": [-0.34, -0.23, -0.1, 0.03], "900 K": [-0.58, -0.4, -0.22, -0.04]}, "conductivity_mass_in_electron_masses": {"300 K": [1.5, 1.5, 1.6, 1.7], "600 K": [1.7, 1.7, 1.7, 1.7], "900 K": [1.8, 1.8, 1.8, 1.9]}, "seebeck_mass_in_electron_masses": {"300 K": [5.0, 5.0, 5.2, 6.4], "600 K": [6.7, 6.7, 6.8, 7.1], "900 K": [6.9, 6.9, 6.9, 7.0]}, "highest_power_factor_over_relaxation_time_1e10_W_per_m_K2_s": {"300 K": 41, "600 K": 99, "900 K": 130}, "doping_at_that_power_factor_per_cm3": {"300 K": 1e+21, "600 K": 1e+21, "900 K": 1e+21}, "seebeck_coefficient_at_that_power_factor_microvolt_per_K": {"300 K": 155, "600 K": 247, "900 K": 294}, "gap_of_these_bands_eV": 5.0}, "structure": {"origin_choice": 2, "cell": {"a": 5, "c": 9.926}, "sites": [["Sr", "4a", 0, 0.75, 0.125], ["Ca", "4b", 0, 0.25, 0.375], ["O", "8e", 0, 0.25, 0.1351]], "relaxed_in": "r²SCAN", "starting_structure": "a calculated one from the Alexandria database"}, "ground_state": {"method": "r²SCAN", "program": "dft", "energy_above_hull_meV_per_atom": 35, "magnetic_order": "none"}, "notes_on_the_results": {"notes": ["The bands are r²SCAN's, corrected by a fit to HSE06's own levels at 43 k-points. Near the edges the fit misses a point that is left out of it by about 5 meV, on average.", "The bands have a gap of 5.00 eV, against a gap of 3.94 eV in r²SCAN with spin–orbit coupling.", "Within 0.3 eV of their top, the valence bands have maxima at Γ (one valley, shared by 3 bands), at Γ (one valley, 0.07 eV lower), at the zone-boundary point k = (0, 0, 1) (one valley, 0.09 eV lower) and at the zone-boundary point k = (0, 0, 1) (one valley, shared by 2 bands, 0.27 eV lower). Here k is in the reciprocal axes of the conventional cell. Valleys with a barrier of under 15 meV between them count as one.", "The highest power factor is sought among the dopings of 10¹⁷ to 10²¹ per cm³ that give the coefficient the carriers' own sign, and leave the Fermi level within 0.5 eV of the gap. At 300, 600 and 900 K it is still rising at one of those limits.", "The remaining notes are on the crystal's structure and ground state.", "Another structure of this formula, one from Alexandria in space group R-3m, lies 6 meV per atom below the crystal."]}, "run_times": {"this_property": ["r²SCAN+SOC single point with band energies, 3 runs (8 atoms, 75 k-points): from 7 s (bands at 33 k-points) to 17 s (bands at 132 k-points) on 16 vCPUs (AMD EPYC), summing to 38 s.", "r²SCAN+SOC single point with band energies (8 atoms, 75 k-points, bands at 12 k-points): 12 s on 4 vCPUs (AMD EPYC).", "Gaussian-process model of a hybrid's correction to the bands, 3 runs: 1 to 2 s each on 4 vCPUs (AMD EPYC), summing to 5 s.", "HSE06+SOC single point with band energies, 2 runs (8 atoms, 75 k-points, light settings): 39 s (bands at 18 k-points) and 48 s (bands at 13 k-points) on 16 vCPUs (AMD EPYC).", "BoltzTraP2, band interpolation and Boltzmann transport (8 atoms, 15 bands, 181 irreducible k-points): 9 s on 4 vCPUs (AMD EPYC).", "BoltzTraP2, band interpolation and search for valleys (8 atoms, 15 bands, 181 irreducible k-points): 4 s on 4 vCPUs (AMD EPYC).", "Together these used 35 vCPU-minutes."]}}